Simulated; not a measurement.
{"formula": "Ca2RhAl3", "space_group": "P6_3/mmc", "property": "Bader charges", "method": {"name": "r²SCAN, with Bader's analysis of the density", "program": "our DFT code", "known_error": "In our tests on over 100 crystals, our DFT code's and VASP's mean charges of an element differed by 0.01 e in the median, and by about 0.3 e at most, in perchlorates, where our DFT code's match a calculation with all the electrons."}, "notes": ["A Bader charge is not an oxidation state: in a salt it's usually smaller, and in an alloy it also counts how the atoms share the space.", "Our own script averages the atoms' charges, and gives any maximum of the density on a bond between two like atoms of a non-metal or metalloid to those atoms.", "Electrons between the atoms, as in an electride, count as an atom's unless the density has a maximum there."], "structure": {"cell": {"a": 5.568, "c": 8.801}, "sites": [["Ca", "4f", "1/3", "2/3", 0.0551], ["Rh", "2a", 0, 0, 0], ["Al", "6h", 0.8402, 0.6804, 0.25]], "relaxed_in": "r²SCAN", "starting_structure": "a calculated one from the Open Quantum Materials Database"}, "values": {"mean_charges_e": {"Ca": 1.29, "Rh": -2.88, "Al": 0.1}, "mean_basin_volumes_Å3": {"Ca": 13.9, "Rh": 33.0, "Al": 19.1}}, "ground_state": {"method": "r²SCAN", "program": "our DFT code", "energy_above_hull_meV_per_atom": 1, "magnetic_order": "none"}, "run_times": {"this_property": ["Our DFT code, r²SCAN single point with Bader charges (12 atoms, 486 k-points): 37 s on 4 vCPUs (AMD EPYC)."]}}